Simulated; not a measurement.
{"material": "amorphous Ni₅₀B₃₃Mo₁₇", "nominal_atomic_percent": {"B": 33.0, "Mo": 17.0, "Ni": 50.0}, "how_its_cells_were_made": "The learned potential PET-MAD-S 1.6 cooled 6 melts of about 100 atoms (starting temperature 3000 to 3500 K) at 81 to 96 K/ps, with its pressure corrected to DFT's, to 45% of their starting temperature, and then to 300 K in a few ps. VASP, in r²SCAN at one k-point, without spin, then relaxed each glass's atoms and volume at 0 K. So fast a quench leaves more disorder than a real glass has, and the composition may really crystallise or unmix.", "cell": "Number 5 of 6. One cell's values scatter about the glass's.", "atoms_in_the_cell": {"B": 32, "Mo": 17, "Ni": 49}, "structure": {"method": "A learned potential's quench, relaxed in r²SCAN by VASP.", "cubic_cell_side_angstrom": 9.894, "positions_angstrom": {"B": [[4.94, 6.06, 9.01], [6.74, 2.79, 5.34], [1.56, 0.89, 1.8], [4.11, 4.89, 8.05], [8.83, 1.26, 9.36], [5.25, 6.18, 3.19], [8.03, 1.23, 2.66], [3.36, 8.23, 7.54], [6.05, 4.8, 2.53], [0.16, 2.62, 6.06], [7.54, 8.22, 9.27], [5.06, 9.09, 7.38], [6.79, 7.95, 1.25], [9.85, 4.99, 0.5], [6.6, 8.3, 7.78], [9.47, 2.24, 3.16], [3.2, 2.76, 5.31], [0.09, 7.72, 7.01], [3.24, 3.69, 0.7], [2.16, 1.33, 8.48], [1.93, 9.68, 5.38], [9.83, 3.9, 7.47], [2.14, 5.56, 5.57], [2.88, 7.84, 1.2], [7.69, 7.59, 4.6], [4.71, 1.19, 2.37], [2.69, 6.43, 2.4], [0.52, 0.81, 6.12], [7.26, 1.82, 6.81], [1.11, 6.23, 9.1], [6.24, 2.84, 9.51], [5.24, 9.47, 3.49]], "Mo": [[6.0, 3.74, 7.45], [8.56, 1.34, 4.94], [6.42, 5.31, 5.12], [2.2, 8.58, 3.45], [4.98, 1.64, 6.35], [5.03, 6.81, 6.86], [8.46, 9.46, 0.87], [7.54, 4.42, 0.68], [9.66, 8.76, 5.09], [4.9, 8.2, 9.51], [6.39, 0.64, 8.62], [4.95, 3.48, 4.18], [1.46, 1.66, 4.17], [6.67, 9.51, 5.82], [9.67, 2.65, 1.08], [8.66, 9.74, 7.6], [7.73, 3.57, 3.3]], "Ni": [[3.33, 9.86, 1.32], [0.32, 5.77, 6.5], [8.8, 5.91, 4.66], [3.49, 2.95, 8.22], [2.0, 7.55, 5.87], [8.16, 2.9, 8.51], [1.29, 4.24, 9.02], [2.25, 8.02, 9.21], [6.23, 1.35, 3.77], [2.5, 1.4, 6.53], [4.58, 1.73, 0.2], [5.66, 7.72, 4.46], [4.53, 7.89, 2.34], [8.0, 7.24, 6.63], [7.34, 1.8, 0.86], [3.62, 6.39, 4.3], [1.72, 3.76, 6.49], [7.25, 6.5, 2.86], [0.74, 0.37, 9.57], [3.83, 0.89, 4.17], [5.59, 2.97, 1.85], [5.77, 6.22, 1.04], [3.2, 5.98, 0.23], [1.38, 9.32, 7.38], [1.67, 4.36, 1.71], [3.97, 4.85, 2.25], [2.07, 2.22, 0.28], [3.88, 4.61, 6.11], [3.68, 0.23, 8.37], [0.13, 3.81, 4.4], [9.38, 7.69, 2.84], [7.38, 9.12, 3.27], [1.23, 6.23, 3.84], [1.03, 6.6, 1.16], [4.91, 4.24, 9.81], [9.03, 5.34, 8.57], [8.38, 6.74, 0.71], [3.92, 9.0, 5.71], [8.31, 3.8, 6.18], [2.54, 6.06, 7.67], [6.87, 6.42, 8.69], [9.73, 7.82, 8.98], [9.39, 5.19, 2.42], [9.8, 0.25, 2.83], [3.1, 2.33, 2.34], [1.05, 8.83, 1.33], [5.88, 9.79, 1.39], [2.48, 4.14, 4.08], [0.43, 2.01, 7.95]]}}, "density": {"method": "The volume that VASP's r²SCAN gave after the learned potential's quench.", "known_error": "Against 31 measured amorphous metals it was 3% high on average, and its root-mean-square error in a change was 9%.", "g_per_cm3": 8.32}, "resistivity": {"method": "Calculated by the Kubo–Greenwood formula, in r²SCAN without spin, by our plane-wave PAW DFT code, at 500 eV on a shifted 3×3×3 mesh. The formula's delta function is broadened to a half-width of 0.1 eV at 1/e of its height. The conductivity is averaged over the axes. The structure is VASP's relaxed one, with no thermal motion, so the temperature enters only by the Fermi function. Spin–orbit coupling, localisation beyond the cell, and a real sample's impurities, voids and surfaces are left out.", "known_error": "It narrowly missed our bar on 93 measured amorphous metals with under 40% of Mn, Fe and Co. It was about 10% low on average, and the root-mean-square error of the logarithm was 26% (32% among films), against 53% for one constant. By a split made afterwards, the 71 that are based on transition metals give 21% against 28%, with 83% of clearly different pairs in the right order, where our bar is 85%. All ten that measure over 300 µΩ cm came out at 0.4 to 0.7 of that. Only one of the 93 held nitrogen, and none was a boride or phosphide of an early transition metal.", "at_300_k_microohm_cm": 143.0, "at_other_broadenings_microohm_cm": {"0.05 eV": 148.0, "0.2 eV": 143.0, "0.4 eV": 141.0}, "notes_on_the_results": {"cautions": ["Among the checked alloys that were calculated at 100 to 200 µΩ cm, one constant did as well as this method (22%), so a small difference from another such alloy may not be real."]}}, "density_of_states": {"method": "Our sums over the same levels, in r²SCAN without spin, by our plane-wave PAW DFT code, each broadened by exp(−x²/s²) with s = 0.15 eV, and counting both spins.", "known_error": "It wasn't checked against measurements. A measured Sommerfeld coefficient is larger than the bare one, by the electrons' coupling to vibrations and spins.", "at_the_fermi_level_per_ev_and_atom": 0.59}, "run_times": ["r²SCAN ground state and Kubo–Greenwood sums in our DFT code (98 atoms): 157 s on 16 vCPUs (AMD EPYC)."]}